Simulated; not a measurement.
{"fragment": "HCOOH", "formula": "CH2O2", "face": "Ir(111)", "about": "Part of a network of reactions for the thermal atomic layer deposition of Ir on itself. The slab was cut from the crystal at rev-vdW-DF2's lattice (a = 3.859 Å), and is 11.1 Å thick, with its lowest 67% of atoms held. In rev-vdW-DF2's tests of this slab with Cl, CO and an adatom, a finer k-mesh than the energies' moved an energy of adsorption by up to 0.02 eV (1.0%), a wider cell (where the site was the same) by 0.05 eV (2.3%), and more held layers by 0.06 eV (2.9%), where the percentages are of those energies' mean size.", "method": "Plane-wave PAW DFT. rev-vdW-DF2 made the structures and vibrations, from starts that learned potentials proposed, and r²SCAN+rVV10, optB88-vdW and RPBE are single points on those structures. optB88-vdW is close kin to rev-vdW-DF2, so their agreement shows little, and RPBE has no dispersion, so it binds large fragments too weakly. A star marks what is adsorbed. Each fragment is alone in its cell on a clean face, where a film that grows is crowded and rough. Energies are electronic, with no zero-point energy unless they say so. The slab is Ir96, with its lowest 64 atoms held, in a cell of 1.03 nm² by 30 Å, with a dipole correction. Its k-mesh is 2×2 shifted for structures and 3×3 shifted for energies, which are extrapolated from a Gaussian smearing of 0.2 eV. Each energy had a search for lower electronic states. rev-vdW-DF2's also tested for a magnet, and the other methods have spin only where it found one. Free molecules and solids were relaxed in rev-vdW-DF2 too, in cells and meshes of their own, and each method has one cutoff for them and the slab. Atoms count as bonded within 1.22 times the sum of their covalent radii plus 0.1 Å, and hollows of different stacking aren't told apart. Wavenumbers are with the slab held still, so by the reduced mass the stretch of a bond to one of its atoms is too low, by up to about half where that atom is much the lighter.", "search": "The learned potential PET-MAD relaxed 112 starts, which were made by docking it at random sites. It then tried 64 changes to the lowest. Another learned potential relaxed 144 more starts. DFT relaxed 5 of the proposed structures.", "known_errors": ["Against 9 binding energies of H, O and small molecules on Ru, Rh and Ir, derived from measurements, the mean absolute error was 0.33 eV (29% of the mean size) in rev-vdW-DF2, 0.49 (43%) in r²SCAN+rVV10, 0.33 (29%) in optB88-vdW and 0.29 (25%) in RPBE. In rev-vdW-DF2, all of them were too strong. RPBE's error is mostly that of NH₃ and two alkanes, which it binds too weakly or not at all. In rev-vdW-DF2, 7 differences between them of over 0.2 eV (0.61 on average) were 25% off, and 100% had the right sign. So rev-vdW-DF2 missed our pass mark (0.2 eV and 25%, with differences under 50% off and 85% right in sign). Trends between faces are barely tested. No measured case had a halogen, a precursor or a large ligand, or was on Mo or a compound.", "A random 75 early fragments were searched again, about three times as hard and from another seed. In rev-vdW-DF2 that found a state over 0.1 eV lower (3% of a mean formation energy) in 6 of them, by at most 0.8 eV. The larger ones among them had had about 50 to 65 starts on PET-MAD, where later ones have 112."], "first_starts_that_became_something_else_on_PET-MAD": {"COOH* + H*": 16}, "adsorption_energy_eV": {"reaction": "HCOOH(g) → HCOOH*", "rev-vdW-DF2": -0.74, "r²SCAN+rVV10": -0.96, "optB88-vdW": -0.75, "RPBE": -0.06, "range": "0.90 eV, 143% of their mean size (0.22 eV without RPBE)", "signs": "agree"}, "formation_energy_eV": {"reaction": "2 H2O(g) + CH4(g) → HCOOH* + 3 H2(g)", "rev-vdW-DF2": 1.23, "r²SCAN+rVV10": 1.29, "optB88-vdW": 1.15, "RPBE": 2.08, "range": "0.93 eV, 65% of their mean size (0.14 eV without RPBE)", "signs": "agree"}, "desorption": {"about": "Whole, by detailed balance with an ideal gas, assuming that every collision sticks with no barrier, on 15 sites a nm². It may react sooner. The adsorbate's atoms vibrate harmonically on a rigid slab, with imaginary modes and those under 50 cm⁻¹ raised to that, which understates the entropy of what is loosely bound.", "°C": [200, 300, 400], "rev-vdW-DF2_zero_point_change_on_adsorbing_eV": 0.01, "free_energy_of_adsorption_at_10_Pa_eV": {"rev-vdW-DF2": [0.48, 0.73, 0.97], "r²SCAN+rVV10": [0.26, 0.51, 0.75], "optB88-vdW": [0.47, 0.71, 0.96]}, "log10_rate_constant_per_s": {"rev-vdW-DF2": [9.2, 10.4, 11.3], "r²SCAN+rVV10": [6.8, 8.5, 9.6], "optB88-vdW": [9.0, 10.3, 11.2], "range": [2.4, 1.9, 1.7]}, "unbound_at_this_structure_or_too_weakly_bound_for_a_rate_in": ["RPBE"]}, "in_rev-vdW-DF2": {"bonded": "O to 1 Ir", "bonds_to_the_slab_Å": {"O1–Ir(s)": [2.16]}, "own_bonds_Å": {"O1–C2": 1.24, "C2–H3": 1.1, "C2–O4": 1.3, "O4–H5": 1.02}, "bader_charge_e": 0.02, "bader_charges_e": {"O1": -1.1, "C2": 1.57, "H3": 0.11, "O4": -1.1, "H5": 0.54}, "work_function_eV": {"clean": 5.75, "with_it": 4.98}, "d_band_centre_of_the_bonded_atoms_when_clean_eV": -2.13, "largest_move_of_a_slab_atom_Å": 0.09, "wavenumbers_cm-1": "53 79 95 163 269 278 662 677 974 1158 1310 1355 1587 2788 3016", "poses_and_their_eV_above_it_on_the_structures_mesh": [["O to 1 Ir", 0.0], ["O to 1 Ir", 0.25], ["O to 1 Ir (×2); C to 1 Ir", 0.27], ["O to 2 Ir; C to 1 Ir", 0.42]], "structure_Å": "O1 0.00 0.00 2.23; C2 -0.73 0.42 3.14; H3 -0.43 0.25 4.19; O4 -1.85 1.07 3.03; H5 -2.09 1.21 2.05; Ir(s) -0.23 0.13 0.09"}, "run_times": ["a search for a fragment's poses with the learned potential PET-MAD (101 atoms): 772 s on 16 vCPUs (AMD EPYC).", "relaxations with a learned potential, and not DFT (101 atoms): 35 s on one shared H100.", "rev-vdW-DF2 relaxation of a slab, 6 runs (96 to 101 atoms): 58 to 350 s each on 16 vCPUs (AMD EPYC).", "rev-vdW-DF2 single point on a slab, with a search for lower electronic states, 3 runs (96 to 101 atoms): 37 to 613 s each on 16 vCPUs (AMD EPYC).", "r²SCAN+rVV10 single point on a slab, with a search for lower electronic states, 2 runs (96 to 101 atoms): 276 to 301 s each on 16 vCPUs (AMD EPYC).", "optB88-vdW single point on a slab, with a search for lower electronic states, 2 runs (96 to 101 atoms): 70 to 106 s each on 16 vCPUs (AMD EPYC).", "RPBE single point on a slab, with a search for lower electronic states, 2 runs (96 to 101 atoms): 52 to 74 s each on 16 vCPUs (AMD EPYC).", "rev-vdW-DF2 force constants of an adsorbate by finite differences in the DFT code (101 atoms): 942 s on 16 vCPUs (AMD EPYC)."]}